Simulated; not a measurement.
{"formula": "Ta2PtTe6", "space_group": "C2/m", "property": "band gap", "method": {"name": "HSE06, without phonons or spin–orbit coupling, but for the values that name the coupling", "program": "dft", "known_error": "In our tests HSE06 closed several narrow gaps, of up to 0.3 eV, and an optical one of 0.75 eV. A zero can also be false where the real crystal has a lower symmetry."}, "notes": ["The calculation keeps the crystal's symmetry, so it could miss a gap that needs orbitals or charges to order, or atoms to pair."], "structure": {"cell": {"a": 13.714, "b": 3.589, "c": 11.301, "beta": 117.19}, "sites": [["Pt", "2a", 0, 0, 0], ["Ta", "4i", 0.3261, 0, 0.7137], ["Te", "4i", 0.0009, 0, 0.2333], ["Te", "4i", 0.2146, 0, 0.1233], ["Te", "4i", 0.3375, 0, 0.4595]], "relaxed_in": "r²SCAN+rVV10", "starting_structure": "a calculated one from the Open Quantum Materials Database"}, "values": {"band_gap_eV": 0.0, "band_gap_with_spin_orbit_eV": 0.0}, "ground_state": {"method": "r²SCAN+rVV10", "program": "dft", "energy_above_hull_meV_per_atom": 47, "band_gap_eV": 0.0, "band_gap_with_spin_orbit_eV": 0.0, "magnetic_order": "none"}, "notes_on_the_results": {"notes": ["The valence and conduction bands overlap, by at least 0.46 eV.", "When HSE06 is made self-consistent with spin–orbit coupling, any gap is still under 0.05 eV."]}, "run_times": {"this_property": ["HSE06 single point with band energies (9 atoms, 54 k-points, bands at 7 k-points): 55 s on 16 vCPUs (Intel Xeon).", "HSE06 single point (9 atoms, 54 k-points): 29 s on 16 vCPUs (Intel Xeon).", "HSE06+SOC single point with band energies (9 atoms, 54 k-points, bands at 2 k-points): 7.2 min on 32 vCPUs (Intel Xeon).", "Together these used 4.2 vCPU-hours."]}}